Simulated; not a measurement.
{"formula": "SrPtGeO6", "space_group": "P-31c", "property": "magnetocrystalline anisotropy and orbital moments", "method": {"name": "r²SCAN with spin–orbit coupling, by second variation with a local stand-in for r²SCAN's exchange–correlation kernel in the spins' response", "program": "dft", "known_error": "Our tests hardly cover such a crystal, and so don't give its error."}, "notes": ["Orbital moments are means over a site's atoms, within atomic spheres, in second variation, and positive where parallel to the atom's spin.", "With so heavy an element, second variation can be a third off a self-consistent result.", "With 4d and 5d ions we have set three insulators against measurements, whose sizes are uncertain by a factor of two or three. For SrRu₂O₆ and NaOsO₃ r²SCAN gave the measured easy axis, but a smaller size, by up to about five times, or fifteen with canting left out. For (NH₄)₂ReF₆, with rubidium standing in for its ammonium, it gave about twice the size that a powder's susceptibility suggests, and the other sign.", "The finest k-mesh has 600 points, with 138 empty bands and a smearing of 0.05 eV.", "The anisotropy is for 0 K, and includes the dipolar energy. We haven't tested the orbital moments against measurements.", "The remaining notes are on the crystal's structure and ground state.", "With spin–orbit coupling a gap in r²SCAN is usually too narrow, so it needn't be nearer the real one than the gap without.", "The magnetic orders were compared without spin–orbit coupling, which is strong on Pt, and can change which is lowest.", "r²SCAN can choose the wrong magnetic order, or give one to a crystal that really has none."], "caution": "Some of these results are doubtful; see the notes after them.", "values": {"anisotropy_constant_MJ_per_m3": -18.8, "anisotropy_energy_meV_per_magnetic_atom": -14, "easy_plane_at_right_angles_to": "c", "direction_is_clear_of_the_known_error": null, "orbital_moments_μB": {"spins along c": {"Pt": 0.088, "O": 0.013}, "spins along [1 −1 0]": {"Pt": 0.141, "O": 0.015}}}, "structure": {"cell": {"a": 5.089, "c": 10.868}, "sites": [["Sr", "2b", 0, 0, 0], ["Pt", "2c", "1/3", "2/3", 0.25], ["Ge", "2d", "2/3", "1/3", 0.25], ["O", "12i", 0.0082, 0.3753, 0.6532]], "relaxed_in": "r²SCAN", "starting_structure": "a calculated one from the Alexandria database"}, "ground_state": {"method": "r²SCAN", "program": "dft", "energy_above_hull_meV_per_atom": 89, "magnetic_order": "antiferromagnetic"}, "notes_on_the_results": {"notes": ["In the calculated order, spins are parallel out to 5.09 Å, and opposed in all of the Pt–Pt pairs at 6.18 Å and in all at 8.00 Å. The real crystal's pattern can be another.", "These values may be far off, even in sign, since it is an insulator whose Pt has 3 of one spin's d orbitals, and 1 of the other's, over 80% full. In a 4d or 5d ion with four d electrons, spin–orbit coupling may really cancel the moment.", "Spin–orbit coupling is added to the collinear state by second variation. In r²SCAN the spin moments within atomic spheres are Pt ±0.51, O ±0.20 μB. Without spin–orbit coupling, and on a rough k-mesh, the gap is about 0.2 eV.", "The spins come out lying in the plane at right angles to c. Along c they cost 14.30 meV per magnetic atom more, so K = −18.80 MJ/m³, to within about 0.93 from the k-points and their smearing.", "In meV per magnetic atom, the energy along [1 −1 0] less that along c is made of −14.29 from spin–orbit coupling in second variation and −0.01 from the dipolar fields of every atom's moment, an anion's too (without a sample's shape). Half the change in each element's spin–orbit energy is Sr +0.18, Pt −17.22, Ge −0.03, O +0.11. That splits what two elements cause together equally between them, and would add up to the first part if second order were exact.", "The remaining notes are on the crystal's structure and ground state.", "Without a U, the gap in r²SCAN of a compound with moments on an open d shell can be several times too narrow.", "By the formula's charges, its Pt has four 5d electrons, and in an octahedron spin–orbit coupling usually leaves such an ion with no moment (J = 0). So the real crystal may well have no moments on Pt, and no order of them. In our tests K₂OsBr₆ and Ba₂YIrO₆ kept their moments even with the coupling, though both are really non-magnetic (Warzanowski et al., doi:10.1103/PhysRevB.108.125120, 2023; and Hammerath et al., arXiv:1707.06027, 2017)."]}, "run_times": {"this_property": ["r²SCAN single point with force-theorem magnetic anisotropy (18 atoms, 75 k-points, spin-polarised): 2.1 min on 4 vCPUs (AMD EPYC).", "r²SCAN single point with force-theorem magnetic anisotropy (18 atoms, 75 k-points, 600-point k-mesh for the non-self-consistent bands, spin-polarised): 1.9 min on 16 vCPUs (AMD EPYC).", "pymatgen, Ewald sums of magnetic dipoles: 1 s on 4 vCPUs (AMD EPYC).", "Together these used 38 vCPU-minutes."]}}